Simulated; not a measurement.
{"formula": "KVO3", "space_group": "Pbcm", "property": "relaxed structure and ground state", "method": {"name": "r²SCAN+rVV10", "program": "dft", "in_general": "The crystal is relaxed with density functional theory in a plane-wave PAW code, using r²SCAN+rVV10, with spin. That is r²SCAN, a meta-GGA functional, with the nonlocal rVV10 term for dispersion forces. DFT starts from a learned potential's guess (PET-MAD or PET-OMat) where that lies near the starting structure, and from the starting structure too where the guess goes far. A few collinear magnetic orders are tried wherever a moment survives, and the relaxation keeps the starting symmetry unless such an order lowers it. All this is at 0 K, for perfectly ordered crystals, without zero-point energy, spin–orbit coupling or a Hubbard U."}, "values": {"volume_Å3_per_atom": 15.19, "density_g_per_cm3": 3.02, "formation_energy_eV_per_atom": -2.57, "cohesive_energy_eV_per_atom": 5.45, "band_gap_eV": 3.41, "least_direct_gap_eV": 3.44, "magnetic_order": "none"}, "structure": {"cell": {"a": 5.114, "b": 10.577, "c": 5.616}, "sites": [["K", "4d", 0.0621, 0.1041, 0.25], ["V", "4d", 0.4726, 0.8407, 0.25], ["O", "4c", 0.4131, 0.25, 0], ["O", "4d", 0.1509, 0.8504, 0.25], ["O", "4d", 0.3993, 0.4823, 0.25]], "relaxed_in": "r²SCAN+rVV10", "starting_structure": "a measured one from the Crystallography Open Database", "before_relaxation": {"space_group": "Pbcm", "cell": {"a": 5.176, "b": 10.794, "c": 5.68}, "sites": [["K", "4d", 0.0643, 0.1046, 0.25], ["V", "4d", 0.4765, 0.8383, 0.25], ["O", "4c", 0.4112, 0.25, 0], ["O", "4d", 0.1602, 0.8514, 0.25], ["O", "4d", 0.3893, 0.4759, 0.25]]}}, "measured": ["Measured at an unlisted temperature: a = 5.176 Å, b = 10.794 Å and c = 5.680 Å (Hawthorne and Calvo, Journal of Solid State Chemistry 22, 157, 1977; COD 1527491). The relaxed volume is 4.3% smaller. In the measured cell, the relaxed fractional coordinates put every atom within 0.09 Å of its measured place."], "notes_on_the_results": {"notes": ["Relaxed KVO₃: space group Pbcm, 20 atoms in the primitive cell, 15.19 Å³ per atom, 3.02 g/cm³", "Neighbours: K has 8 O at 2.69 to 3.05 Å [2 more O at 3.42 Å]. V has 4 O (1 at 1.63, 1 at 1.65 and 2 at 1.80 Å) [VO₄ tetrahedron, uneven bonds, angles 103 to 111°]. O1 has 2 V at 1.80 Å (142° apart) and 2 K at 2.75 Å. O2 has 1 V at 1.65 Å and 4 K (1 at 2.72, 1 at 2.82 and 2 at 3.05 Å). O3 has 1 V at 1.63 Å and 2 K at 2.69 and 3.04 Å. The shortest V–V distance is 3.40 Å, K–V 3.45 Å and K–K 3.63 Å.", "Formation energy: −2.570 eV per atom, from bcc K (space group Im-3m), bcc V (space group Im-3m) and O₂ molecules.", "Magnetism: no moments survive from a start with parallel spins.", "Band gap (r²SCAN+rVV10): 3.41 eV, indirect, from a point near k = (0.5, 0, 0.4) to the zone-boundary point k = (0.5, 0, 0). The least direct gap is 3.44 eV, at the zone-boundary point k = (0.5, 0, 0). Here k is in the reciprocal axes of the conventional cell."]}, "run_times": {"this_calculation": ["r²SCAN+rVV10 single point (20 atoms, 36 k-points, spin-polarised): 13 s on 4 vCPUs (AMD EPYC 9R45).", "r²SCAN+rVV10 single point (20 atoms, 144 k-points): 5 s on 16 vCPUs (AMD EPYC).", "r²SCAN+rVV10 relaxation (20 atoms, 36 k-points, 7 steps): 18 s on 16 vCPUs (Intel Xeon).", "r²SCAN+rVV10 single point with band energies, 2 runs (20 atoms, 36 k-points): 18 s (bands at 11 k-points) and 24 s (bands at 73 k-points) on 4 vCPUs (Intel Xeon).", "Together these used 9.8 vCPU-minutes."]}}